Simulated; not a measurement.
{"material": "amorphous SiO₂/largely crystalline HfO₂ with an oxide layer of Hg, at 3.6×10¹⁴ cations/cm²", "family": "thinner and thicker dipole layers between amorphous silica and largely crystalline hafnia", "design": {"dopant": "Hg", "codopant": null, "share": 50, "cations": 4}, "added_cations_1e14_per_cm2": {"Hg": 3.63}, "method": "Learned potentials made this structure. NEP89 quenched the two films, and PET-MAD relaxed them, and then, with every mass set to 25 u, melted the middle of the stack at 5000 K, held it at 3200 K for 4.5 ps, cooled it to 1400 K in 9 ps and then to 100 K, and relaxed it. r²SCAN at 500 eV (PAW, Γ point, dipole correction) then relaxed it for up to 12 steps, towards 0.12 eV/Å. Atoms tagged 0 stayed where the potentials put them, and those tagged 2 moved as one body. The undoped stacks' and crystalline oxides' values were calculated beforehand in the DFT code, with the same PAW files. A threshold shift is the vacuum step of a blank, which is the same stack with a layer of HfO₂, less this stack's. The blank's layer has as many cations as this one. What HSE06 adds to the blank is taken from a blank with eight. No cell was tested for whether bonds still join the silica to the hafnia.", "check_against_measurements": "At this dose the method failed its check. With La, Al and Y, mean shifts from the blank were 0.165 V off, where predicting no shift gives 0.166, though the three came out in the measured order. From the stack with no layer, which wasn't the check's zero, they were 0.05 V off. The measured values were interpolated or scaled from other doses, and the other elements and quantities are unchecked at this one. No measured shift was compared for Hg.", "limits": "There is no silicon channel, gate metal or fixed charge, and the layer was put at the interface by hand. The potentials have no explicit long-range electrostatics. PET-MAD's energies favour large dipoles more than r²SCAN's do, so it probably exaggerates differences between layers. The slab's free faces can set its gap. The melt's height is fixed by an assumed volume for each oxide, which the added thickness mostly repeats.", "note": "This is one small glass. Its step scatters from glass to glass by 0.6 to 1.2 V, depending on the layer, so only the mean of many is a prediction. A state's shares are as the DFT code divides it among the atoms, and another division would give other shares.", "zero_of_the_shifts": "The blank only adds HfO₂ to HfO₂, which should shift nothing, yet its vacuum step lies 0.21 ± 0.05 V from that of the stack with no layer, for an unknown cause. So the zero of these shifts is unsure by about that much, and those from the blank were mostly more negative than the measured ones.", "threshold_shift_of_all_cells_V": {"mean": -0.625, "standard_error": 0.087, "cells": 96, "mean_from_the_stack_with_no_layer": -0.365}, "r2SCAN": {"vacuum_step_hafnia_less_silica_eV": -1.173, "slab_gap_eV": 1.993, "highest_filled_state_shares": {"O": 0.94, "Si": 0.0, "Hf": 0.06, "Hg": 0.0}, "lowest_empty_state_shares": {"O": 0.5, "Si": 0.02, "Hf": 0.07, "Hg": 0.41}, "threshold_shift_V": -0.817, "largest_force_left_eV_per_angstrom": 1.709, "dopants": {"Hg": {"effective_coordination_number": 2.31, "oxygen_bond_angstrom": 2.1, "share_of_its_oxygens_on_Si": 0.44, "share_of_its_oxygens_on_Hf": 0.78}}, "Si_O_Si_bridges": 43, "oxygens_on_one_Si": 10, "O_O_bonds": 0}, "structure_from_the_learned_potentials": {"cell_angstrom": [10.5, 10.5, 28.0], "elements": "O O O Si O O O Si Si Si O O O O Si O O O O O O O O O O Si Si O O O Si Si O Si O O Si O O O Si Si Si O Si O O Si O O O O O O O O Si O Si O O Si Si O Si O Si Si O Si O O O Hf O O Hf O O Hf O O O Hf O O Hf Hf Hf O O Hf Hf O O O Hf Hf O O O O O O O Hf O Hf Hf Hf O O O O O O O Hf O O Hf O O Hf O Hf O O O Hf Hf O Hf O O O O O O O O Hf Hf O Hg Hg O Hg O Hg O O", "tags": "10011101101011011000001010011010111000100000101001110010001011000011011122122111111212222111221121222212211112121222111122112111111121211222212111111111", "positions_angstrom": [[5.616, 8.036, 11.212], [8.244, 7.063, 5.243], [1.873, 1.411, 7.062], [1.576, 2.802, 11.702], [0.217, 2.778, 12.615], [2.252, 6.145, 10.233], [1.326, 9.439, 7.331], [7.966, 5.558, 11.328], [10.11, 2.821, 9.619], [7.905, 9.722, 8.538], [10.129, 7.257, 16.557], [9.821, 8.393, 6.521], [8.428, 4.077, 11.921], [6.57, 5.789, 12.143], [4.308, 3.884, 6.451], [2.548, 1.498, 11.606], [6.01, 2.86, 10.058], [9.495, 9.501, 8.868], [7.973, 9.884, 5.328], [5.726, 4.216, 5.728], [7.394, 2.097, 5.595], [3.8, 10.243, 7.556], [8.426, 1.748, 13.303], [7.485, 3.846, 7.644], [7.522, 5.639, 9.72], [7.238, 3.66, 6.032], [0.405, 1.994, 6.811], [1.114, 3.004, 10.162], [3.976, 6.124, 12.125], [1.698, 5.361, 7.798], [5.384, 6.879, 12.319], [2.68, 9.256, 8.179], [3.852, 4.056, 10.49], [2.991, 10.46, 11.155], [9.23, 1.966, 10.685], [7.784, 0.582, 7.657], [1.443, 4.853, 6.267], [3.001, 4.612, 5.757], [0.107, 2.429, 15.809], [8.394, 4.509, 5.253], [8.338, 4.94, 8.502], [3.43, 1.327, 7.452], [1.965, 6.646, 8.737], [0.536, 7.417, 8.794], [6.074, 9.601, 11.224], [4.382, 4.26, 8.055], [9.525, 4.282, 9.382], [0.031, 8.687, 7.924], [7.431, 8.528, 7.5], [2.489, 9.841, 9.712], [4.625, 10.415, 11.201], [2.16, 4.239, 12.236], [0.649, 3.451, 6.175], [0.347, 5.81, 5.464], [6.963, 9.815, 9.851], [4.195, 2.248, 6.364], [9.213, 5.822, 5.779], [9.158, 5.789, 7.406], [3.047, 5.187, 11.254], [9.852, 1.128, 5.931], [2.185, 9.518, 12.221], [9.141, 2.634, 12.183], [8.248, 0.815, 6.104], [3.086, 7.684, 8.118], [8.273, 8.459, 6.084], [10.147, 2.132, 8.207], [1.037, 9.725, 13.363], [4.615, 3.249, 9.345], [3.798, 1.894, 8.924], [1.397, 1.565, 15.289], [4.547, 0.186, 14.532], [9.086, 6.668, 11.631], [9.264, 1.049, 20.481], [5.341, 9.885, 21.182], [5.504, 2.749, 18.797], [4.067, 2.743, 22.38], [5.54, 6.206, 20.869], [2.58, 9.598, 18.989], [9.595, 7.972, 20.126], [4.28, 4.442, 18.162], [1.982, 6.721, 19.245], [8.487, 3.185, 17.445], [3.962, 1.27, 17.406], [2.96, 7.768, 22.126], [9.976, 9.635, 12.855], [1.172, 4.419, 20.686], [5.434, 2.673, 20.839], [7.894, 1.006, 22.018], [0.503, 6.415, 20.669], [0.053, 10.069, 18.356], [7.447, 8.883, 15.045], [0.485, 9.005, 16.456], [2.72, 4.422, 21.989], [3.521, 9.723, 22.575], [8.968, 3.774, 20.203], [7.411, 6.627, 19.852], [0.102, 2.617, 20.946], [4.544, 1.974, 15.416], [6.139, 8.154, 21.671], [6.989, 5.993, 22.367], [3.926, 4.326, 20.344], [6.454, 4.391, 20.462], [7.04, 5.316, 17.217], [8.854, 9.527, 21.98], [1.266, 8.363, 21.216], [1.171, 6.157, 17.573], [0.635, 2.12, 18.79], [8.49, 10.32, 13.916], [6.037, 0.846, 18.216], [8.115, 7.627, 21.541], [2.638, 2.539, 15.06], [9.263, 2.676, 22.499], [6.414, 1.57, 16.292], [1.589, 2.752, 22.552], [1.69, 6.177, 22.43], [1.244, 0.76, 21.011], [5.362, 9.598, 19.062], [5.42, 9.013, 14.976], [8.185, 4.827, 14.818], [1.608, 0.478, 16.51], [10.351, 9.856, 20.418], [3.994, 7.796, 20.468], [2.141, 7.868, 17.011], [7.046, 3.68, 16.027], [6.278, 0.063, 22.757], [8.206, 5.05, 18.766], [9.531, 10.466, 15.756], [5.756, 2.992, 14.112], [6.91, 9.957, 12.561], [3.794, 8.122, 18.393], [9.577, 1.378, 17.494], [1.16, 8.676, 14.559], [8.026, 4.319, 21.865], [4.823, 8.52, 16.701], [6.557, 0.944, 20.453], [10.084, 5.671, 18.752], [2.466, 4.643, 17.417], [6.788, 2.758, 22.348], [9.419, 6.052, 21.877], [3.944, 0.946, 20.504], [4.145, 6.034, 22.388], [2.28, 0.86, 18.419], [2.819, 1.142, 22.15], [4.814, 6.254, 18.681], [10.348, 6.206, 13.224], [5.874, 2.87, 12.119], [5.018, 3.862, 16.387], [7.944, 6.822, 15.244], [1.188, 0.729, 13.936], [0.274, 4.388, 14.96], [5.269, 7.467, 13.795], [7.957, 0.515, 18.127]]}, "structure_after_r2SCAN": {"cell_angstrom": [10.5, 10.5, 28.0], "elements": "O O O Si O O O Si Si Si O O O O Si O O O O O O O O O O Si Si O O O Si Si O Si O O Si O O O Si Si Si O Si O O Si O O O O O O O O Si O Si O O Si Si O Si O Si Si O Si O O O Hf O O Hf O O Hf O O O Hf O O Hf Hf Hf O O Hf Hf O O O Hf Hf O O O O O O O Hf O Hf Hf Hf O O O O O O O Hf O O Hf O O Hf O Hf O O O Hf Hf O Hf O O O O O O O O Hf Hf O Hg Hg O Hg O Hg O O", "tags": "10011101101011011000001010011010111000100000101001110010001011000011011122122111111212222111221121222212211112121222111122112111111121211222212111111111", "positions_angstrom": [[5.642, 7.996, 11.188], [8.244, 7.063, 5.243], [1.873, 1.411, 7.062], [1.591, 2.807, 11.698], [0.226, 2.768, 12.617], [2.254, 6.112, 10.219], [1.326, 9.439, 7.331], [8.006, 5.481, 11.391], [10.125, 2.805, 9.614], [7.905, 9.722, 8.538], [10.178, 7.087, 16.072], [9.821, 8.393, 6.521], [8.4, 3.964, 11.894], [6.574, 5.726, 12.124], [4.308, 3.884, 6.451], [2.567, 1.499, 11.605], [6.054, 2.839, 9.939], [9.495, 9.501, 8.868], [7.973, 9.884, 5.328], [5.726, 4.216, 5.728], [7.394, 2.097, 5.595], [3.8, 10.243, 7.556], [8.466, 1.721, 13.331], [7.485, 3.846, 7.644], [7.604, 5.652, 9.776], [7.238, 3.66, 6.032], [0.405, 1.994, 6.811], [1.123, 3.008, 10.165], [3.973, 6.121, 12.11], [1.698, 5.361, 7.798], [5.403, 6.822, 12.277], [2.68, 9.256, 8.179], [3.908, 4.037, 10.51], [2.999, 10.477, 11.104], [9.279, 1.891, 10.674], [7.784, 0.582, 7.657], [1.443, 4.853, 6.267], [3.001, 4.612, 5.757], [0.143, 2.29, 15.708], [8.394, 4.509, 5.253], [8.338, 4.94, 8.502], [3.43, 1.327, 7.452], [1.965, 6.646, 8.737], [0.536, 7.417, 8.794], [6.054, 9.568, 11.191], [4.382, 4.26, 8.055], [9.52, 4.251, 9.374], [0.031, 8.687, 7.924], [7.431, 8.528, 7.5], [2.463, 9.886, 9.679], [4.627, 10.391, 11.151], [2.174, 4.235, 12.229], [0.649, 3.451, 6.175], [0.347, 5.81, 5.464], [6.982, 9.816, 9.869], [4.195, 2.248, 6.364], [9.213, 5.822, 5.779], [9.158, 5.789, 7.406], [3.058, 5.17, 11.237], [9.852, 1.128, 5.931], [2.208, 9.475, 12.122], [9.17, 2.566, 12.15], [8.248, 0.815, 6.104], [3.086, 7.684, 8.118], [8.273, 8.459, 6.084], [10.147, 2.132, 8.207], [1.017, 9.638, 13.195], [4.62, 3.244, 9.316], [3.798, 1.894, 8.924], [1.44, 1.455, 15.151], [4.366, 0.167, 14.363], [9.171, 6.481, 11.838], [9.267, 0.908, 20.267], [5.343, 9.744, 20.967], [5.528, 2.638, 18.584], [4.069, 2.602, 22.165], [5.542, 6.065, 20.655], [2.503, 9.458, 18.684], [9.602, 7.825, 19.91], [4.219, 4.297, 18.002], [1.976, 6.557, 19.006], [8.449, 3.086, 17.132], [3.943, 1.246, 17.213], [2.963, 7.628, 21.911], [9.946, 9.592, 12.705], [1.175, 4.278, 20.472], [5.436, 2.532, 20.625], [7.897, 0.865, 21.803], [0.505, 6.274, 20.455], [-0.074, 9.837, 18.133], [7.401, 8.944, 15.003], [0.553, 8.942, 16.349], [2.723, 4.281, 21.774], [3.524, 9.582, 22.36], [8.996, 3.634, 19.971], [7.429, 6.461, 19.618], [0.104, 2.476, 20.732], [4.489, 1.928, 15.224], [6.142, 8.013, 21.456], [6.991, 5.852, 22.152], [3.929, 4.185, 20.129], [6.457, 4.25, 20.248], [7.132, 5.323, 16.922], [8.857, 9.386, 21.765], [1.268, 8.223, 21.002], [1.217, 5.986, 17.339], [0.65, 1.931, 18.596], [8.497, 10.278, 13.824], [6.026, 0.729, 17.997], [8.118, 7.487, 21.326], [2.613, 2.486, 14.889], [9.265, 2.535, 22.284], [6.362, 1.475, 16.055], [1.592, 2.611, 22.337], [1.693, 6.036, 22.216], [1.247, 0.619, 20.796], [5.311, 9.473, 18.832], [5.394, 9.066, 14.758], [8.064, 4.935, 14.528], [1.62, 0.384, 16.396], [10.354, 9.715, 20.203], [3.996, 7.655, 20.253], [2.151, 7.715, 16.785], [6.967, 3.567, 15.717], [6.28, -0.078, 22.542], [8.216, 4.901, 18.564], [9.574, 10.351, 15.602], [5.776, 2.956, 13.974], [6.833, 9.924, 12.581], [3.824, 8.003, 18.176], [9.571, 1.208, 17.344], [1.113, 8.549, 14.37], [8.029, 4.178, 21.65], [4.806, 8.476, 16.467], [6.56, 0.804, 20.238], [10.062, 5.552, 18.43], [2.425, 4.447, 17.208], [6.79, 2.617, 22.133], [9.421, 5.911, 21.662], [3.946, 0.806, 20.289], [4.148, 5.893, 22.174], [2.392, 0.804, 18.358], [2.822, 1.001, 21.935], [4.807, 6.117, 18.4], [9.889, 6.967, 13.853], [5.964, 2.85, 11.981], [5.038, 3.835, 16.228], [7.443, 7.062, 16.04], [1.171, 0.61, 13.828], [-0.673, 3.969, 14.939], [5.323, 7.418, 13.756], [7.92, 0.434, 17.905]]}, "run_times": ["melt and quench of 2 cells with the learned potential PET-MAD, 64 runs (152 atoms): 1,968 to 5,319 s each on 4 vCPUs (AMD EPYC, Intel Xeon).", "r²SCAN relaxation, 122 runs (152 atoms): 125 to 1,780 s each on 16 vCPUs (AMD EPYC, Intel Xeon).", "HSE06 single point, 4 runs (152 atoms): 335 to 426 s each on 16 vCPUs (AMD EPYC)."]}